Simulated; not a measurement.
{"material": "I4/mmm Pt₂Si(101) on R-3m Ti₅Al₂C₃(0001)", "family": "joints between two conductors", "design": {"substrate": "Ti5Al2C3", "film": "Pt2Si", "fit": 1}, "method": "One abrupt interface between two stoichiometric slabs in vacuum, at 0 K, with the film strained to the substrate. Indices are on the axes of each space group's standard setting. Each crystal was relaxed beforehand in r²SCAN+rVV10 in VASP. The learned potential PET-MAD ranked its faces and endings, and with D3 chose the arrangement, and but for magnetic metals and some other magnets set the film's thinning and inner displacements and each slab's far face, which DFT holds as they are. r²SCAN+rVV10 in our DFT code (PAW, 480 eV, dipole correction) relaxed up to 6 Å on each side of the interface, and the same atoms of each slab alone, for up to three pairs of endings. The values are those of the pair with the highest work of separation less the cost of its two cuts, which is the potential's less what the bare slabs gain in DFT.", "check_against_measurements": {"summary": "The works were compared with published values for 30 pairs. The 6 pairs of solid elements, whose values rest on estimated surface energies, were 0.27 J/m² off (root mean square), but the 24 of a metal on a carbide, nitride or boride, mostly measured as liquid drops and then raised by 28% (the median by which the solid metals' calculated surface energies exceed their liquids' measured surface tensions), were 1.3 J/m² too high on average, and their differences hardly beat predicting none (1.15 against 1.26 J/m²). The work functions of 41 faces, nearly all of elements, were 0.31 eV off, and 0.11 eV too low on average. Works between other compounds, and the distance, are unchecked. About a fifth of the library was added after this comparison: most of its magnets, ordered alloys and semimetals, every crystal of over 24 atoms, and those with Pr, Nd or a noble gas.", "properties": {"work of separation": {"bar": "missed, with an error in a change of 1.18 J/m², against a bar of 0.45 and 1.44 for predicting no change", "least_change_taken_as_resolved": "1.45 J/m²"}, "contact potential": {"bar": "missed, with an error in a change of 0.41 eV, against a bar of 0.30 and 0.82 for predicting no change", "least_change_taken_as_resolved": "0.45 eV"}}}, "warnings": ["Nothing tests how far the two crystals would react in time, or whether this interface could be grown. Other faces, endings or oxygen contents can give very different values."], "substrate": {"formula": "Ti5Al2C3", "space_group": "R-3m", "lattice_lengths_A": [3.061, 3.061, 48.44], "face": "(0001)", "cells_in_the_ending": 1, "outer_planes_before_relaxing": "Ti, C at 1.1 Å, Ti at 2.4 Å", "on_the_relaxed_bare_face": "each element's outermost atom lies at a depth of 0.0 Å for Ti, 1.0 Å for C and 7.0 Å for Al", "bare_work_function_eV": 4.82}, "film": {"formula": "Pt2Si", "space_group": "I4/mmm", "lattice_lengths_A": [3.938, 3.938, 5.954], "face": "(101)", "cells_in_the_ending": 1, "outer_planes_before_relaxing": "Pt, Si at 0.8 Å, Pt at 1.6 Å", "on_the_relaxed_bare_face": "each element's outermost atom lies at a depth of 0.0 Å for Pt and 0.5 Å for Si", "note": "The lattice lengths are the unstrained crystal's, and the bare levels the strained film's.", "bare_work_function_eV": 5.05}, "fit": "4 cells of Pt₂Si(101) on 7 of Ti₅Al₂C₃(0001), with [010] along [41-50], in 56.8 Å² and 118 atoms; the film is strained by +2.8% and −1.8% in the plane and −0.6% along its normal", "values": {"work_of_separation_J_per_m2": 4.32, "shortest_distance_across_A": 2.46, "contact_potential_eV": 0.23}, "standard_errors": {}, "definitions": {"work_of_separation_J_per_m2": "The energy to part the interface into two relaxed slabs, with the film still strained.", "shortest_distance_across_A": "The shortest distance between an atom of the substrate and one of the film.", "contact_potential_eV": "The film's work function less the substrate's, on the bare faces that join."}, "search": ["the learned potential PET-MAD, with D3's dispersion, relaxed 48 placings of 3 pairs of endings, and has a work of separation of 4.80 J/m² for this one", "Ti₅Al₂C₃ ends, before relaxing and in one cell of its face, in Ti, C at 1.1 Å, Ti at 2.4 Å", "Pt₂Si ends, before relaxing and in one cell of its face, in Pt, Si at 0.8 Å, Pt at 1.6 Å"], "other_endings": ["in the same DFT with Ti₅Al₂C₃ ending in Al, Ti at 2.3 Å, which ranks 1.35 J/m² behind: contact potential +0.67 eV and work of separation 3.01 J/m², with a bare work function of 4.38 eV for Ti₅Al₂C₃ and Pt–Al nearest across (its joined cell's furthest atom, of Al, moved 0.75 Å)", "in the same DFT with Ti₅Al₂C₃ ending in Al, Ti at 2.3 Å, which ranks 1.35 J/m² behind: contact potential +0.76 eV and work of separation 2.97 J/m², with a bare work function of 4.30 eV for Ti₅Al₂C₃ and Pt–Al nearest across (its joined cell's furthest atom, of Al, moved 0.79 Å)"], "bonding": "shortest distance across 2.46 Å (Pt–Ti, the film's atom first); contacts within 1.17 times their covalent radii and 0.7 Å of both atoms' shortest: Pt–Ti 21.1 per nm² at 2.46–3.15 Å, Si–Ti 12.3 per nm² at 2.80–3.14 Å", "structure": {"cell_A": [[-1.53, 7.953, 0.0], [-6.122, -5.302, 0.0], [0.0, 0.0, 40.32]], "symbols": "Al Ti C Ti Al Ti C Ti C Ti Al Ti C Ti Al Ti C Ti C Ti Al Ti C Ti Al Ti C Ti C Ti Al Ti C Ti Al Ti C Ti C Ti Al Ti C Ti Al Ti C Ti C Ti Al Ti C Ti Al Ti C Ti C Ti Al Ti C Ti Al Ti C Ti C Ti Pt Si Pt Pt Si Pt Pt Si Pt Pt Si Pt Pt Si Pt Pt Si Pt Pt Si Pt Pt Si Pt Pt Si Pt Pt Si Pt Pt Si Pt Pt Si Pt Pt Si Pt Pt Si Pt Pt Si Pt Pt Si Pt", "substrate_atoms": 70, "positions_from_the_learned_potential_A": [[-3.06, -1.77, 6.72], [-4.59, -2.65, 8.95], [-4.59, -0.88, 10.11], [-3.06, -1.77, 11.26], [-4.59, -2.65, 13.5], [-3.06, -1.77, 15.79], [-4.59, -0.88, 16.86], [-4.61, -2.67, 18.13], [-3.06, -1.77, 19.41], [-4.59, -0.89, 20.4], [-4.59, 0.88, 6.72], [-6.12, -0.0, 8.95], [-6.12, 1.77, 10.11], [-4.59, 0.88, 11.26], [-6.12, 0.0, 13.5], [-4.59, 0.88, 15.79], [-6.12, 1.77, 16.86], [-6.14, 0.01, 18.15], [-4.6, 0.9, 19.44], [-6.12, 1.77, 20.58], [-1.52, 0.88, 6.72], [-3.06, -0.0, 8.95], [-3.06, 1.77, 10.11], [-1.53, 0.88, 11.26], [-3.06, 0.0, 13.5], [-1.53, 0.88, 15.79], [-3.06, 1.77, 16.86], [-3.06, 0.03, 18.13], [-1.53, 0.92, 19.49], [-3.07, 1.76, 20.6], [-3.06, 3.53, 6.72], [-4.59, 2.65, 8.95], [-4.59, 4.42, 10.11], [-3.06, 3.53, 11.26], [-4.59, 2.65, 13.5], [-3.06, 3.53, 15.79], [-4.59, 4.41, 16.86], [-4.59, 2.64, 18.15], [-3.03, 3.52, 19.49], [-4.59, 4.43, 20.41], [-6.12, 3.53, 6.72], [-7.65, 2.65, 8.95], [-6.12, -3.54, 10.11], [-6.12, 3.53, 11.26], [-7.65, 2.65, 13.5], [-6.12, 3.53, 15.79], [-6.13, -3.54, 16.86], [-7.64, 2.66, 18.15], [-6.13, 3.52, 19.44], [-6.11, -3.53, 20.6], [-6.12, -1.77, 6.72], [-1.53, 2.65, 8.95], [-1.53, 4.42, 10.11], [-6.12, -1.77, 11.26], [-1.53, 2.65, 13.5], [-6.12, -1.77, 15.79], [-1.53, 4.41, 16.86], [-1.53, 2.65, 18.18], [-6.15, -1.79, 19.49], [-1.54, 4.43, 20.6], [-1.52, 6.18, 6.72], [-3.06, 5.3, 8.95], [-1.53, -0.88, 10.11], [-1.53, 6.18, 11.26], [-3.06, 5.3, 13.5], [-1.53, 6.19, 15.79], [-1.53, -0.88, 16.86], [-3.04, 5.29, 18.13], [-1.51, 6.18, 19.44], [-1.54, -0.88, 20.41], [-0.18, 0.83, 33.6], [-5.53, -2.26, 33.15], [-1.71, 2.6, 32.19], [-5.52, -2.26, 30.61], [-1.68, 2.61, 29.79], [-6.27, -4.46, 29.0], [-1.55, 2.63, 27.35], [-6.15, -4.44, 26.56], [-5.35, -2.24, 25.74], [-6.16, -4.45, 24.19], [-6.12, 1.75, 23.35], [-1.53, 2.64, 22.69], [-4.0, 2.16, 33.6], [-3.24, 4.37, 33.15], [-5.53, 3.93, 32.19], [-3.22, 4.37, 30.61], [-5.51, 3.93, 29.79], [-3.97, 2.16, 29.0], [-5.37, 3.96, 27.35], [-3.84, 2.2, 26.57], [-3.06, 4.42, 25.74], [-3.82, 2.23, 24.19], [-2.28, 0.4, 23.17], [-5.42, 3.93, 22.68], [-0.94, 4.81, 33.6], [-6.3, 1.72, 33.15], [-2.47, 6.58, 32.19], [-6.28, 1.72, 30.61], [-2.44, 6.58, 29.79], [-7.03, -0.49, 29.0], [-2.31, 6.61, 27.35], [-6.9, -0.47, 26.56], [-6.13, 1.75, 25.77], [-6.85, -0.48, 24.19], [-5.34, -2.2, 23.18], [-2.24, 6.57, 22.68], [-3.24, -1.82, 33.6], [-2.47, 0.39, 33.15], [-4.77, -0.05, 32.19], [-2.46, 0.39, 30.61], [-4.74, -0.05, 29.79], [-3.2, -1.81, 29.0], [-4.61, -0.02, 27.35], [-3.08, -1.79, 26.55], [-2.32, 0.42, 25.74], [-3.06, -1.78, 24.15], [-3.09, 4.4, 23.18], [-4.58, 0.05, 22.68]], "relaxed_positions_A": [[-3.06, -1.77, 6.72], [-4.59, -2.65, 8.95], [-4.59, -0.88, 10.11], [-3.06, -1.77, 11.26], [-4.59, -2.65, 13.5], [-3.06, -1.77, 15.79], [-4.59, -0.89, 16.86], [-4.61, -2.67, 18.13], [-3.06, -1.77, 19.42], [-4.59, -0.9, 20.43], [-4.59, 0.88, 6.72], [-6.12, -0.0, 8.95], [-6.12, 1.77, 10.11], [-4.59, 0.88, 11.26], [-6.12, 0.0, 13.5], [-4.59, 0.88, 15.79], [-6.12, 1.76, 16.86], [-6.13, -0.0, 18.15], [-4.6, 0.88, 19.43], [-6.12, 1.76, 20.55], [-1.52, 0.88, 6.72], [-3.06, -0.0, 8.95], [-3.06, 1.77, 10.11], [-1.53, 0.88, 11.26], [-3.06, 0.0, 13.5], [-1.53, 0.88, 15.79], [-3.06, 1.76, 16.86], [-3.07, 0.01, 18.14], [-1.54, 0.9, 19.47], [-3.06, 1.75, 20.57], [-3.06, 3.53, 6.72], [-4.59, 2.65, 8.95], [-4.59, 4.42, 10.11], [-3.06, 3.53, 11.26], [-4.59, 2.65, 13.5], [-3.06, 3.53, 15.79], [-4.59, 4.41, 16.86], [-4.59, 2.64, 18.15], [-3.03, 3.52, 19.47], [-4.59, 4.41, 20.43], [-6.12, 3.53, 6.72], [-7.65, 2.65, 8.95], [-6.12, -3.54, 10.11], [-6.12, 3.53, 11.26], [-7.65, 2.65, 13.5], [-6.12, 3.53, 15.79], [-6.13, -3.54, 16.86], [-7.65, 2.65, 18.15], [-6.12, 3.52, 19.43], [-6.12, -3.54, 20.57], [-6.12, -1.77, 6.72], [-1.53, 2.65, 8.95], [-1.53, 4.42, 10.11], [-6.12, -1.77, 11.26], [-1.53, 2.65, 13.5], [-6.12, -1.77, 15.79], [-1.53, 4.41, 16.86], [-1.53, 2.65, 18.17], [-6.15, -1.79, 19.47], [-1.54, 4.42, 20.58], [-1.52, 6.18, 6.72], [-3.06, 5.3, 8.95], [-1.53, -0.88, 10.11], [-1.53, 6.18, 11.26], [-3.06, 5.3, 13.5], [-1.53, 6.19, 15.79], [-1.53, -0.89, 16.86], [-3.04, 5.29, 18.14], [-1.52, 6.18, 19.44], [-1.53, -0.9, 20.43], [-0.19, 0.84, 33.62], [-5.55, -2.25, 33.17], [-1.72, 2.6, 32.21], [-5.53, -2.25, 30.63], [-1.69, 2.61, 29.82], [-6.28, -4.46, 29.02], [-1.56, 2.63, 27.37], [-6.16, -4.43, 26.58], [-5.36, -2.24, 25.75], [-6.17, -4.43, 24.21], [-6.13, 1.75, 23.36], [-1.54, 2.64, 22.67], [-4.02, 2.16, 33.62], [-3.25, 4.37, 33.17], [-5.55, 3.93, 32.21], [-3.24, 4.37, 30.63], [-5.52, 3.93, 29.82], [-3.98, 2.17, 29.02], [-5.39, 3.96, 27.37], [-3.84, 2.2, 26.58], [-3.07, 4.43, 25.76], [-3.82, 2.24, 24.22], [-2.29, 0.41, 23.15], [-5.42, 3.93, 22.69], [-0.96, 4.81, 33.62], [-6.31, 1.72, 33.17], [-2.49, 6.58, 32.21], [-6.3, 1.72, 30.63], [-2.46, 6.59, 29.82], [-7.05, -0.48, 29.02], [-2.33, 6.61, 27.37], [-6.9, -0.47, 26.58], [-6.15, 1.75, 25.79], [-6.86, -0.48, 24.21], [-5.36, -2.2, 23.16], [-2.24, 6.58, 22.71], [-3.25, -1.81, 33.62], [-2.49, 0.4, 33.17], [-4.78, -0.05, 32.21], [-2.47, 0.4, 30.63], [-4.75, -0.04, 29.82], [-3.22, -1.81, 29.02], [-4.62, -0.02, 27.37], [-3.09, -1.78, 26.56], [-2.34, 0.42, 25.75], [-3.07, -1.77, 24.16], [-3.09, 4.4, 23.19], [-4.6, 0.07, 22.7]], "largest_force_eV_per_A": 0.017}, "run_times": ["structure search with the learned potential PET-MAD and D3 (118 atoms): 200 s on 16 vCPUs (AMD EPYC).", "r²SCAN+rVV10 relaxation of a slab in our DFT code, 7 runs (48 to 118 atoms): 43 to 219 s each on 16 vCPUs (AMD EPYC, Intel Xeon).", "r²SCAN+rVV10 single point of a slab in our DFT code, 7 runs (48 to 118 atoms): 55 to 735 s each on 16 vCPUs (AMD EPYC, Intel Xeon)."]}